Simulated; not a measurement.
{"formula": "Ca2ZnAsP", "space_group": "Cmc2_1", "property": "Bader charges", "method": {"name": "r²SCAN, with Bader's analysis of the density", "program": "our DFT code", "known_error": "In our tests on over 100 crystals, our DFT code's and VASP's mean charges of an element differed by 0.01 e in the median, and by about 0.3 e at most, in perchlorates, where our DFT code's match a calculation with all the electrons."}, "notes": ["Sites are numbered by element in the order of the structure's list, and are given only where an element's atoms differ by 0.05 e or more.", "A Bader charge is not an oxidation state: in a salt it's usually smaller, and in an alloy it also counts how the atoms share the space.", "Our own script averages the atoms' charges, and gives any maximum of the density on a bond between two like atoms of a non-metal or metalloid to those atoms.", "The remaining notes are on the crystal's structure and ground state.", "The gap in r²SCAN is typically 20 to 30% too narrow, by our tests."], "structure": {"cell": {"a": 4.141, "b": 15.839, "c": 6.933}, "sites": [["Ca", "4a", 0, 0.0289, 0], ["Ca", "4a", 0, 0.1999, 0.3196], ["Zn", "4a", 0, 0.4071, 0.1498], ["As", "4a", 0, 0.1711, 0.7435], ["P", "4a", 0, 0.4391, 0.7925]], "relaxed_in": "r²SCAN", "starting_structure": "a calculated one from the Open Quantum Materials Database"}, "values": {"mean_charges_e": {"Ca": 1.43, "Zn": 0.4, "As": -1.56, "P": -1.69}, "charges_of_unlike_sites_e": {"Ca1": 1.4, "Ca2": 1.45}, "mean_basin_volumes_Å3": {"Ca": 14.2, "Zn": 15.6, "As": 37.5, "P": 32.1}}, "ground_state": {"method": "r²SCAN", "program": "our DFT code", "energy_above_hull_meV_per_atom": 5, "magnetic_order": "none"}, "run_times": {"this_property": ["Our DFT code, r²SCAN single point with Bader charges (10 atoms, 162 k-points): 19 s on 4 vCPUs (AMD EPYC)."]}}